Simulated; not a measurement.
{"property": "binding of a point defect to a dislocation", "host": "GaAs", "host_structure": "zinc-blende", "dislocation": "Frank partial of vacancy type", "burgers_vector": "1/3⟨111⟩, 3.27 Å long", "line": "⟨110⟩", "fault_plane": "{111}", "core": "As core", "form": "a bonding that the learned potential proposed, split or spread over 10 Å", "defect": "interstitial H", "series": ["Interstitials at the Frank partial of vacancy type (As core) in GaAs, by defect", "Interstitial H at the dislocations of GaAs, by dislocation"], "definition": "The defect's energy in the perfect crystal less that at its best place found at the core, each over the same cell without it, so that a positive value means attraction. The defect is defined by the atoms added and removed, and may take any shape. The main value has the Fermi level 58% of the way up each method's own gap, which is about as near to the middle as the clean cores stay neutral in both r²SCAN and HSE06, and on each side the charge that HSE06 makes stable there, among those found. The cores' own bands keep their filling.", "cell": "A periodic cell of 616 atoms, 16.0 Å long along the line, has two straight dislocations of opposite sign, joined by a ribbon of intrinsic stacking fault. Each lies 18 Å from the nearest other, and the cell was strained to cancel its mean stress, except along the line. The two cores are chemically unlike, and can carry opposite charges, which shifts each one's electrostatic potential. One dislocation takes the defect.", "method": "Plane-wave PAW DFT in our DFT code, at 0 K, with no vibrations or spin–orbit coupling. Every run has a cutoff of 330 eV (the middle of its fade, and below the program's default for many elements), with our DFT code's larger frozen core for As, and Gaussian smearing of 0.01 eV. r²SCAN relaxed the structures, at its own lattice. The values in HSE06 and a dielectric-dependent r²SCAN hybrid (8.6% exact exchange, which is 1/ε∞ in r²SCAN) are single points on those. Each supercell's energy follows our DFT code's search for lower electronic states, magnetic ones included. The reference is a perfect supercell of 576 atoms with the same length along the line. Forces are under 0.02 eV/Å, at the k-point (¼, ¼, ¼). Charged cells have Kumagai and Oba's correction, with r²SCAN's static permittivity (a mean of 13.7), and the two cells are aligned by the potential at the atoms farthest from the cores. A charge counts only where our own test finds its carriers bound to the defect, and not spread through the cell or along a core. A carrier that only a hybrid's own relaxation would trap is missed.", "search": "At the core the learned potential PET-MAD made 96 relaxations, from unlike hollows and other places and from random leaps. At each charge of the main search another learned potential relaxed 76 starts. DFT relaxed 29 structures: the lowest of those, and at other charges its own lowest and some with a bond opened, and some in or beside the form in which the clean core traps a pair of carriers. The perfect crystal was searched likewise, with 9 in DFT.", "known_errors": "This kind of calculation missed its small check against measurements. In Si, r²SCAN binds neutral O 44% and neutral B 90% more strongly than measured, and neutral Au 53% more weakly, though measurements average over sites. A weaker check of sites, mostly against images of nitride alloys, passed with 9 of 10: in eight cases in GaN, AlN and diamond (four from one experiment) r²SCAN puts the solute on the observed side of the core, as its size alone would, and in GaN it picks the dislocation that gathers more Al, but not the one that gathers more Mg. Binding energies in other hosts, and the charge levels, are unchecked. In 15 repeats, a cell with 1.8 times the atoms changed r²SCAN's binding by 0.025 eV (3%) on average, and by up to 0.08 eV (20%) for a charged dopant in GaAs. In 5, a longer line changed it by 0.016 eV (1%) on average. In 29 random cases, two searches from different seeds, one twice as wide and neither with exchanges of atoms, gave main values within 0.05 eV in 25. For a vacancy and an interstitial in SiC they differed by 0.6 and 0.7 eV (19 and 66%). In 6 cases the energy at some charge differed by over 0.1 eV, so the other charges and the levels are less sure. On 67 bindings in 14 semiconductors, r²SCAN in VASP differed by 0.024 eV (2%) on average, and at most by 0.18 eV (43%), for Cu in InP. That leaves out five in which VASP ended in another spin state, and those in which it gave no value. In 58 tests of r²SCAN, PBEsol and RPBE on small cells, these settings gave forces within 0.5% of those at 600 eV with the default cores.", "doubts": ["A charged defect's binding here includes the electrostatic potential of a charged line, which depends on the distance to the other core, and in a real crystal on its screening.", "Some of these results are doubtful; see the notes after them."], "charge": {"at_the_core": 1, "in_the_perfect_crystal": 1}, "binding_energy_eV": {"r²SCAN": 1.63, "HSE06": 1.63, "dielectric-dependent r²SCAN hybrid": 1.68}, "agreement": "All find attraction. They span 0.05 eV, or 3% of their mean size.", "by_charge": {"+3": {"r²SCAN at the core": "leaves holes in a band", "r²SCAN in the perfect crystal": "not calculated"}, "+1": {"r²SCAN at the core": "1 As at 1.53 Å, 0.0 μB", "r²SCAN in the perfect crystal": "1 As + 1 Ga at 1.54–1.85 Å, 0.0 μB", "binding_eV": {"r²SCAN": 1.63, "HSE06": 1.63}}, "0": {"r²SCAN at the core": "1 As at 1.53 Å, 1.0 μB", "r²SCAN in the perfect crystal": "1 Ga + 1 As at 1.66–1.72 Å, 1.0 μB, and metastable, as freeing carriers to a band gains 0.14 eV"}, "−1": {"r²SCAN at the core": "1 As at 1.53 Å, 0.0 μB", "r²SCAN in the perfect crystal": "1 Ga at 1.65 Å, 0.0 μB", "binding_eV": {"r²SCAN": 1.76, "HSE06": 1.7}}, "−2": {"r²SCAN at the core": "1 As at 1.53 Å, 1.0 μB, but not stable while the clean core is neutral, so the core itself may hold these carriers", "r²SCAN in the perfect crystal": "not calculated"}, "−3": {"r²SCAN at the core": "1 As at 1.53 Å, 0.0 μB, but not stable while the clean core is neutral, so the core itself may hold these carriers", "r²SCAN in the perfect crystal": "not calculated"}}, "charge_levels": {"about": "Transitions between the charges that count, in eV above the perfect crystal's valence edge, so with no shallow, hydrogen-like ones. HSE06 has only the charges that r²SCAN makes stable, or nearly so, in or near its gap, at the core or in the crystal. The core's are given only within the window in which the clean core stays neutral, as judged by the clean array's bands and by opening or forming a bond to trap two carriers, with like trials of one. Here it's narrowed by a deeper trap, which separate runs found by relaxing a guest's charged form without the guest.", "r²SCAN": {"crystal's_gap": 0.96, "in_the_perfect_crystal": {"+1/−1": 0.7}, "window": [0.5, 0.77], "at_the_core": {"+1/−1": 0.64}, "binding_eV_with_the_Fermi_level_at_the_window's_ends": [1.63, 1.76]}, "HSE06": {"crystal's_gap": 1.36, "in_the_perfect_crystal": {"+1/−1": 0.92}, "window": [0.74, 1.06], "at_the_core": {"+1/−1": 0.88}, "binding_eV_with_the_Fermi_level_at_the_window's_ends": [1.63, 1.7]}}, "by_place": {"about": "r²SCAN's binding at each unlike place that it relaxed, with the charge +1 there and in the perfect crystal. It leaves out 1 where the defect didn't hold that charge or the other dislocation changed, which may be lower.", "columns": ["x from the core's middle (Å)", "y", "the clean site's volume (% over the crystal's)", "nearest atoms", "binding (eV)"], "rows": [[-1.1, -4.0, 8.8, "1 As at 1.53 Å", 1.63], [0.0, 3.3, -2.0, "1 As at 1.52 Å", 1.54], [1.2, -0.2, 4.7, "1 As at 1.52 Å", 1.4], [-0.6, 2.4, 5.1, "1 As at 1.50 Å", 1.2], [-0.4, 2.5, 5.1, "1 As at 1.52 Å", 1.18]]}, "structures_in_r²SCAN": {"about": "Of the main states. Atoms are given in Å from the guest, with z along the line, and at the core y normal to {111}. The crystal's nearest neighbours are 2.45 Å apart. An interstitial's clean site is the six nearest atoms of the clean cell. A Löwdin charge depends on its basis, and suits only a comparison of the two places.", "clean_core": {"period_ang": 8.02, "in_8.02_ang_of_line": {"rings_of_3_4_5_or_7_atoms": {"5": 7, "7": 7}, "atoms_without_their_four_usual_neighbours": {"As bonded to 1 As and 2 Ga": 1, "As bonded to 1 As and 3 Ga": 5, "As bonded to 3 Ga": 1}}, "shortest_and_longest_bonds_ang": {"Ga–As": [2.4, 2.64], "As–As": [2.52, 2.53]}, "least_and_greatest_bond_angle_deg": [88, 135]}, "at_the_core": {"ang_from_the_core's_middle": 4.2, "side": "away from the extra half-plane (stretched)", "clean_site's_Voronoi_volume_percent_over_the_crystal's": 8.8, "electron's_potential_energy_at_the_clean_site_over_the_far_atoms'_eV": -0.24, "nearest_atoms": "1 As at 1.53 Å", "host_atoms_that_moved_over_0.3_bonds": 5, "Lowdin_charge_e": -0.01, "moment_added_to_the_cell_muB": 0.0, "charge_correction_eV": 0.03, "atoms": ["H 0.00 0.00 0.00", "As -0.01 -0.02 1.53", "As 0.03 0.06 -2.94", "Ga 2.37 0.44 1.79", "Ga -0.08 -2.46 1.77", "Ga -2.13 1.31 1.79", "Ga 2.35 0.68 -2.17", "Ga -0.06 -2.38 -2.32", "As -3.27 0.60 -0.29", "Ga -2.03 1.44 -2.33", "As 3.42 -0.45 -0.24", "As 1.02 -3.31 -0.27", "As 2.45 2.77 1.16", "Ga -3.46 -1.92 -0.24", "As 2.24 3.01 -1.37", "As -2.46 -2.94 1.78", "As -2.42 -2.91 -2.24"]}, "in_the_perfect_crystal": {"nearest_atoms": "1 As + 1 Ga at 1.54–1.85 Å", "host_atoms_that_moved_over_0.3_bonds": 0, "Lowdin_charge_e": -0.03, "moment_added_to_the_cell_muB": 0.0, "charge_correction_eV": 0.06, "atoms": ["H 0.00 0.00 0.00", "As 0.00 1.54 0.00", "Ga 0.00 -1.85 0.00", "Ga -1.21 2.04 2.09", "Ga -1.21 2.04 -2.10", "Ga 2.42 2.04 0.00", "As 1.19 -2.18 2.06", "As -2.38 -2.18 0.00", "As 1.19 -2.18 -2.06", "As 0.01 1.15 4.02", "As -3.48 1.15 2.00", "As 3.48 1.15 2.01", "As -3.48 1.15 -2.01", "As 0.01 1.15 -4.02", "As 3.48 1.15 -2.01", "Ga -0.03 -1.31 4.03", "Ga -3.48 -1.31 2.03", "Ga 3.50 -1.31 1.99", "Ga -0.03 -1.31 -4.03", "Ga -3.48 -1.31 -2.04", "Ga 3.50 -1.31 -1.99"]}}, "notes_on_the_results": {"doubts": ["With the guest taken out again, the dislocation relaxed up to 0.13 eV below the clean cell in r²SCAN. In every method such a fall is taken off the binding of each state whose core has changed in that way, which for the main one is 0.13 eV in r²SCAN, 0.16 eV in HSE06 and 0.14 eV in the dielectric-dependent r²SCAN hybrid. A state that is only about halfway there is unsure by the whole fall, and a level includes any difference between its two charges' falls.", "Atoms over two bonds from the defect moved by up to 1.2 Å, so the core has shifted or been rebuilt, and the value holds for one defect in each 16 Å of line."]}, "run_times": ["r²SCAN relaxation of the host alone in the dipole's cell, with a search for lower electronic states, in our DFT code (616 atoms): 56 s on one H200.", "a search of a defect's sites and shapes, with the learned potential PET-MAD, 2 runs (576 to 616 atoms): 313 to 524 s each on 16 vCPUs (AMD EPYC, Intel Xeon).", "r²SCAN relaxation of the defect in the dipole's cell, with a search for lower electronic states, in our DFT code, 29 runs (617 atoms): 53 to 354 s each on one H100.", "relaxations with a learned potential, and not DFT, 11 runs (577 to 617 atoms): 15 to 31 s each on one shared H100.", "r²SCAN relaxation of the host after the guest has left, in the dipole's cell, with a search for lower electronic states, in our DFT code, 6 runs (616 atoms): 64 to 77 s each on one H100.", "HSE06 single point of the defect in the dipole's cell, with a search for lower electronic states, in our DFT code, 5 runs (617 atoms): 118 to 138 s each on one H100.", "HSE06 single point of the host alone in the dipole's cell, with a search for lower electronic states, in our DFT code (616 atoms): 108 s on one H200.", "HSE06 single point of the host after the guest has left, in the dipole's cell, with a search for lower electronic states, in our DFT code (616 atoms): 119 s on one H100.", "r²SCAN relaxation of carriers that the clean core traps, in the dipole's cell, with a search for lower electronic states, in our DFT code, 2 runs (616 atoms): 76 to 83 s each on one H200.", "HSE06 single point of carriers that the clean core traps, in the dipole's cell, with a search for lower electronic states, in our DFT code (616 atoms): 102 s on one H200.", "r²SCAN relaxation of carriers that the clean core traps, in the dipole's cell, with a search for lower electronic states, in our DFT code, 6 runs (616 atoms): 65 to 167 s each on one H100.", "HSE06 single point of carriers that the clean core traps, in the dipole's cell, with a search for lower electronic states, in our DFT code, 2 runs (616 atoms): 119 to 142 s each on one H100.", "dielectric-dependent r²SCAN hybrid single point of the defect in the dipole's cell, with a search for lower electronic states, in our DFT code (617 atoms): 155 s on one H100.", "dielectric-dependent r²SCAN hybrid single point of the host alone in the dipole's cell, with a search for lower electronic states, in our DFT code (616 atoms): 134 s on one H200.", "dielectric-dependent r²SCAN hybrid single point of the host after the guest has left, in the dipole's cell, with a search for lower electronic states, in our DFT code (616 atoms): 155 s on one H100.", "r²SCAN relaxation of the host alone in the perfect supercell, with a search for lower electronic states, in our DFT code (576 atoms): 41 s on one H100.", "r²SCAN relaxation of the defect in the perfect supercell, with a search for lower electronic states, in our DFT code, 9 runs (577 atoms): 47 to 97 s each on one H100.", "HSE06 single point of the defect in the perfect supercell, with a search for lower electronic states, in our DFT code, 2 runs (577 atoms): 98 to 100 s each on one H100.", "HSE06 single point of the host alone in the perfect supercell, with a search for lower electronic states, in our DFT code (576 atoms): 87 s on one H200.", "dielectric-dependent r²SCAN hybrid single point of the defect in the perfect supercell, with a search for lower electronic states, in our DFT code (577 atoms): 127 s on one H100.", "dielectric-dependent r²SCAN hybrid single point of the host alone in the perfect supercell, with a search for lower electronic states, in our DFT code (576 atoms): 114 s on one H200."]}